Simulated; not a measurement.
{"formula": "BaCa4Co2N4", "space_group": "P4/ncc", "property": "magnetic ordering temperature, exchange couplings and magnons", "method": {"name": "r²SCAN fit to collinear orders' energies, with a classical Monte Carlo", "program": "The DFT code and UppASD 6.0.2", "known_error": "On insulators in our tests, it came within a quarter of the measured ordering temperature for 8 of 17, and was mostly too high."}, "notes": ["These values belong to the calculated collinear order, which may well not be the real one, and another order would have others.", "The couplings are from the energies of collinear orders, with the relaxed crystal held. 10 runs were made, in cells of up to 88 atoms. The k-meshes have 27 to 36 points.", "The Curie–Weiss temperature is much rougher than an ordering temperature, and can have the wrong sign where couplings compete.", "A coupling's neighbours are the number of such pairs that an atom of its first site has, on average.", "With the same couplings, quantum spins S would have mean-field and Curie–Weiss temperatures (S + 1)/S times as large as these classical ones.", "The remaining notes are on the crystal's structure and ground state.", "r²SCAN can choose the wrong magnetic order, or give one to a crystal that really has none."], "caution": "Some of these results are doubtful; see the notes after them.", "values": {"neel_temperature_K": 12, "mean_field_temperature_K": 33, "curie_weiss_temperature_K": -81, "model_keeps_the_order": null, "magnon_bandwidth_meV": null, "mean_spins_with_what_they_induce_μB": {"Co": 2.0}, "chief_couplings": [{"pair": "Co–Co", "distance_Å": 3.69, "neighbours": 1, "spins": "opposed", "J_meV": -1.34}, {"pair": "Co–Co", "distance_Å": 4.44, "neighbours": 4, "spins": "half opposed", "J_meV": -1.89}, {"pair": "Co–Co", "distance_Å": 6.28, "neighbours": 2, "spins": "parallel", "J_meV": 0.31}, {"pair": "Co–Co", "distance_Å": 6.43, "neighbours": 2, "spins": "opposed", "J_meV": -3.32}, {"pair": "Co–Co", "distance_Å": 6.59, "neighbours": 4, "spins": "half opposed", "J_meV": -1.54}]}, "structure": {"origin_choice": 2, "cell": {"a": 8.317, "c": 12.102}, "sites": [["Ba", "4c", 0.25, 0.25, 0.156], ["Ca", "16g", 0.0844, 0.6302, 0.0944], ["Co", "8f", 0.0931, 0.9069, 0.25], ["N", "16g", 0.069, 0.6257, 0.8951]], "relaxed_in": "r²SCAN", "starting_structure": "a measured one from the Crystallography Open Database"}, "ground_state": {"method": "r²SCAN", "program": "dft", "energy_above_hull_meV_per_atom": 0, "magnetic_order": "antiferromagnetic"}, "notes_on_the_results": {"notes": ["They are fitted to E = −Σ J e·e over pairs of unit vectors, so a positive J favours parallel spins. There are 5 couplings, out to 6.6 Å, which take in those of longer bonds. The fit misses the energies by 0.39 meV per spin, where those energies span 15 meV per spin. So large a misfit could hide weak couplings that matter, so the results are rough.", "All of one atom's couplings add up to: Co +8.59 meV. In such a sum each counts as positive where it favours this order. In the model, parallel spins lie 15 meV per spin above this order, with the structure held.", "Cooled in UppASD, the model ends in a spiral or canted state, 0.02 meV per spin below this order. That gain is 0.4% of the cooled state's energy. In that state the Co–Co pairs at 4.44 Å that are parallel in this order have a mean cosine of −0.14, and the Co–Co pairs at 6.59 Å that are opposed in this order have a mean cosine of +0.07. The gain is under twice what the fit misses its own energies by, so it doesn't show which state is really lower.", "In a classical Monte Carlo (UppASD) the cooled state orders at 12 K, against 33 K in mean field. That state isn't the collinear order that was calculated, but is nearly level with it and has no net moment either, so its temperatures are taken for the crystal's. Couplings that oppose this order cancel 44% of those that favour it. The Monte Carlo's figure is sensitive to errors in that share.", "The remaining notes are on the crystal's structure and ground state.", "Without a U, the gap in r²SCAN of a compound with moments on an open d shell can be several times too narrow."]}, "run_times": {"this_property": ["r²SCAN single point, 10 runs (spin-polarised): from 33 s (44 atoms, 36 k-points) to 96 s (88 atoms, 3×3×3 k-mesh) on 16 vCPUs (AMD EPYC), summing to 10 min.", "UppASD, classical Heisenberg Monte Carlo temperature scan with the model's ground state (16 spins and 104 couplings per cell, supercells of some thousands of spins): 51 s on 16 vCPUs (AMD EPYC).", "Together these used 2.9 vCPU-hours."]}}